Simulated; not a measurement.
{"formula": "ZnS", "space_group": "P6_3mc", "property": "surface energy and band edges", "of": {"face": "(1 0 -1 1)", "terminations": ["half a plane of Zn2S2, with Zn at 0.16 Å, S at 0.28 Å, Zn2S2 at 0.47 Å and Zn at 0.65 Å beneath it as cut", "half a plane of Zn2S2, with S at 0.16 Å, Zn at 0.28 Å, Zn2S2 at 0.47 Å and Zn3S3 at 0.93 Å beneath it as cut"]}, "method": {"name": "r²SCAN on a slab", "program": "dft"}, "notes": ["The cut leaves half of one plane on each side, and a face that ends in a whole plane can have very different values.", "The cut breaks 10.5 Zn–S (2.33 to 2.34 Å) bonds per nm², for the two new faces together.", "The slab's two sides differ, so its energy and stress are their means, and any pair of numbers is in the order of the terminations.", "The slab is bare and stoichiometric. A learned potential (PET-OMat) chose its cut.", "The remaining notes are on the crystal's structure and ground state.", "The gap in r²SCAN is typically 20 to 30% too narrow, by our tests."], "caution": "Some of these results are doubtful; see the notes after them.", "structure": {"cell": {"a": 3.811, "c": 62.244}, "sites": [["Zn", "2a", 0, 0, 0], ["Zn", "2a", 0, 0, 0.15], ["Zn", "2a", 0, 0, 0.2999], ["Zn", "2b", "1/3", "2/3", 0.05], ["Zn", "2b", "1/3", "2/3", 0.1999], ["Zn", "2b", "1/3", "2/3", 0.3499], ["Zn", "2b", "1/3", "2/3", 0.45], ["Zn", "2b", "1/3", "2/3", 0.6], ["Zn", "2b", "1/3", "2/3", 0.7499], ["Zn", "2b", "1/3", "2/3", 0.9], ["S", "2a", 0, 0, 0.0375], ["S", "2a", 0, 0, 0.1874], ["S", "2a", 0, 0, 0.3374], ["S", "2b", "1/3", "2/3", 0.0875], ["S", "2b", "1/3", "2/3", 0.2374], ["S", "2b", "1/3", "2/3", 0.3874], ["S", "2b", "1/3", "2/3", 0.4875], ["S", "2b", "1/3", "2/3", 0.6375], ["S", "2b", "1/3", "2/3", 0.7874], ["S", "2b", "1/3", "2/3", 0.9375]], "relaxed_in": "r²SCAN", "starting_structure": "a calculated one from the Materials Project", "slab": {"atoms": 240, "thickness_A": 19.8, "surface_cell": {"a": 3.81, "b": 62.36, "gamma": 88.2}}}, "values": {"mean_surface_energy_J_per_m2": null, "ionisation_energy_eV": null, "electron_affinity_eV": null}, "ground_state": {"method": "r²SCAN", "program": "dft", "energy_above_hull_meV_per_atom": 0, "magnetic_order": "none"}, "notes_on_the_results": {"notes": ["As cut, the slab has an electric field inside, from a polar cut or from charge that passes between its sides, and it wasn't relaxed. Another termination of this face needn't have one. Such a field tilts a slab's levels, and makes its energy depend on its thickness. So its figures are unreliable, and none is given as a value."], "on_the_method": {"known_error": "None applies, since it gives no value."}}, "run_times": {"this_property": ["The learned potential PET-OMat, first guess at the structure, which DFT may not use (40 atoms): 10 s on 4 vCPUs (AMD EPYC).", "The learned potential PET-OMat, screening and relaxations of candidate slabs, 8 runs: from 8 s (at most 128 atoms) to 4.1 min (at most 200 atoms, 4 faces) on 16 vCPUs, summing to 14 min.", "r²SCAN single point, 22 runs: from 28 s (40 atoms, 48 k-points) to 21 min (240 atoms, 6 k-points, cell with vacuum) on 16 vCPUs (AMD EPYC), summing to 2.7 h.", "r²SCAN single point, 7 runs (240 atoms, 15 k-points, cell with vacuum): 12 to 27 min each on 32 vCPUs, summing to 2.3 h.", "r²SCAN relaxation in a fixed cell, 4 runs (cell with vacuum): from 3.7 min (160 atoms, 5 k-points, 6 steps) to 11 min (240 atoms, 6 k-points, 5 steps) on 16 vCPUs (AMD EPYC), summing to 27 min.", "r²SCAN single point with band energies, 2 runs (240 atoms, 8 k-points, bands at 15 k-points, cell with vacuum): 11 to 14 min each on 32 vCPUs (AMD EPYC).", "r²SCAN single point with band energies (40 atoms, 36 k-points, bands at 1 k-point): 34 s on 4 vCPUs (AMD EPYC).", "HSE06 single point (40 atoms, 36 k-points): 64 s on 32 vCPUs (AMD EPYC).", "HSE06 single point, out of memory, 2 runs (160 atoms, 5 k-points, cell with vacuum): 63 to 81 s each on 16 vCPUs (AMD EPYC).", "Together these used 143 vCPU-hours.", "These runs were for 8 cuts of its faces together."]}}